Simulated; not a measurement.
{"formula": "Sr5Ga9", "space_group": "Cmcm", "property": "relaxed structure and formation energy", "method": {"name": "r²SCAN", "program": "dft", "known_error": "On alloys and other crystals with few anions or none in our tests, it missed measured formation enthalpies by 0.05 eV per atom and volumes by 1.5% on average. Its competing phases and elements may have used any of our builds. Put on one zero, their energies agreed within 0.13 meV per atom in nine of ten, but about one magnetic run in fifty ended in another state."}, "notes": ["A learned potential took the relaxation's first steps, and DFT finished it. No distortion of lower symmetry was looked for, except any that an order of spins or orbitals brings, so the crystal may be unstable against one.", "The hull is built from a list of measured and predicted phases of these elements, in the same method. Most of those were relaxed by a learned potential and then loosely by DFT, which in a few left the potential's cell as it was.", "The states at the Fermi level are averaged over about 0.1 eV.", "A label such as Sr1 counts that element's sites, in the structure's order.", "The formation energy is relative to fcc Sr (ferromagnetic in r²SCAN, unlike the real metal; the moments lower that metal by about 8 meV per Sr atom) and α-Ga."], "values": {"formation_energy_eV_per_atom": -0.55, "energy_above_hull_meV_per_atom": 38, "cohesive_energy_eV_per_atom": 3.02, "band_gap_eV": 0.0, "states_at_fermi_level_per_eV_per_atom": 0.23, "unenhanced_sommerfeld_coefficient_mJ_per_K2_per_mol_of_atoms": 0.53, "density_g_per_cm3": 5.18, "volume_Å3_per_atom": 24.39, "magnetic_order": "none", "dimensions_of_bonding": 3, "is_polar": false, "nearest_neighbours_Å": {"Ga–Ga": 2.7, "Sr–Ga": 3.17}, "neighbours": {"Sr1": "9 Ga at 3.23 to 3.45 Å and 6 Sr (2 at 3.84 and 4 at 4.00 Å)", "Sr2": "11 Ga at 3.20 to 3.51 Å and 4 Sr (1 at 3.84, 1 at 3.94 and 2 at 4.00 Å)", "Sr3": "12 Ga at 3.17 to 3.52 Å and 4 Sr (2 at 3.91, 1 at 3.94 and 1 at 3.97 Å)", "Ga1": "2 Ga at 2.70 Å (123° apart) and 7 Sr (2 at 3.23, 1 at 3.30 and 4 at 3.33 Å)", "Ga2, Ga3, Ga4 and Ga5": "4 Ga at 2.70 to 2.80 Å and 6 Sr at 3.17 to 3.52 Å"}, "lowest_mixture_of_other_formulas": [{"formula": "SrGa2", "space_group": "P6/mmm", "share_of_atoms": 0.881, "formation_energy_eV_per_atom": -0.602, "structure_is_from": "the Materials Project"}, {"formula": "Sr8Ga7", "space_group": "P2_13", "share_of_atoms": 0.119, "formation_energy_eV_per_atom": -0.481, "structure_is_from": "the Materials Project"}], "energy_above_that_mixture_meV_per_atom": 38}, "structure": {"cell": {"a": 4.664, "b": 11.066, "c": 26.458}, "sites": [["Sr", "4c", 0, 0.1258, 0.25], ["Sr", "8f", 0, 0.1585, 0.6668], ["Sr", "8f", 0, 0.351, 0.5417], ["Ga", "4c", 0, 0.4243, 0.25], ["Ga", "8f", 0, 0.0467, 0.5476], ["Ga", "8f", 0, 0.1298, 0.1222], ["Ga", "8f", 0, 0.3642, 0.0848], ["Ga", "8f", 0, 0.4588, 0.6606]], "relaxed_in": "r²SCAN", "before_relaxation": {"source": "a guess, made by putting other elements into another crystal's structure, and relaxing or resizing it with learned potentials", "space_group": "Cmcm", "cell": {"a": 4.691, "b": 11.096, "c": 26.449}, "sites": [["Sr", "4c", 0, 0.1295, 0.25], ["Sr", "8f", 0, 0.1579, 0.666], ["Sr", "8f", 0, 0.3528, 0.5421], ["Ga", "4c", 0, 0.4279, 0.25], ["Ga", "8f", 0, 0.0479, 0.5478], ["Ga", "8f", 0, 0.1291, 0.1221], ["Ga", "8f", 0, 0.3633, 0.0848], ["Ga", "8f", 0, 0.4576, 0.6605]]}}, "notes_on_the_results": {"notes": ["Learned potentials relaxed some other structures of this formula and put them higher, and DFT didn't calculate them. The nearest is in space group R-3m, and is estimated to lie about 60 meV per atom higher.", "The relaxed crystal is itself among the listed phases, one built by analogy with a form of Eu₅Ga₉.", "No moments survive from a start with parallel spins."]}, "run_times": {"relaxation_and_ground_state": ["The learned potential PET-MAD, first guess at the structure, which DFT may not use (28 atoms): 14 s on 4 vCPUs (AMD EPYC).", "r²SCAN single point, 4 runs (28 atoms): from 16 s (48 k-points, light settings) to 50 s (150 k-points) on 16 vCPUs (Intel Xeon), summing to 1.9 min.", "r²SCAN relaxation (28 atoms, 80 k-points, 4 steps): 42 s on 16 vCPUs (Intel Xeon).", "r²SCAN single point with band energies (28 atoms, 80 k-points, bands at 76 k-points): 82 s on 16 vCPUs (Intel Xeon).", "Together these used 64 vCPU-minutes."]}}